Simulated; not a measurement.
{"formula": "CaCo2Cl6", "space_group": "C2/m", "property": "relaxed structure and formation energy", "method": {"name": "r²SCAN+U+rVV10 (U = 2.3 eV on Co)", "program": "dft", "known_error": "On oxides and halides with a U in our tests, it missed measured formation enthalpies by 0.03 eV per atom and volumes by 2% on average. Its competing phases and elements may have used any of our builds. Put on one zero, their energies agreed within 0.13 meV per atom in nine of ten, but about one magnetic run in fifty ended in another state."}, "notes": ["A learned potential took the relaxation's first steps, and DFT finished it. No distortion of lower symmetry was looked for, except any that an order of spins or orbitals brings, so the crystal may be unstable against one.", "The hull is built from a list of measured and predicted phases of these elements, in the same method. Most of those were relaxed by a learned potential and then loosely by DFT, which in a few left the potential's cell as it was.", "The energies of the metals with a U, and of O₂, F₂ and Cl₂, each have a shift that is fitted to measured formation enthalpies.", "A label such as Cl1 counts that element's sites, in the structure's order.", "The formation energy is relative to fcc Ca, Co's fitted energy and Cl₂'s fitted energy.", "Our list of phases has no other structure of this formula, so none was compared.", "Its gap is called direct or indirect in the zone of the magnetic cell, which is twice as large as the crystal's primitive cell and folds its bands.", "In our tests on five chlorides and bromides, the gap in r²SCAN with a U was up to 1.5 eV too narrow.", "r²SCAN+U+rVV10 can choose the wrong magnetic order, or give one to a crystal that really has none."], "caution": "Some of these results are doubtful; see the notes after them.", "structure": {"cell": {"a": 12.352, "b": 3.859, "c": 9.896, "beta": 93.02}, "sites": [["Ca", "2a", 0, 0, 0], ["Co", "4i", 0.2799, 0, 0.287], ["Cl", "4i", 0.0996, 0, 0.247], ["Cl", "4i", 0.1618, 0, 0.6056], ["Cl", "4i", 0.3605, 0, 0.0784]], "relaxed_in": "r²SCAN+U+rVV10 (U = 2.3 eV on Co)", "before_relaxation": {"source": "a calculated one from the Alexandria database", "space_group": "C2/m", "cell": {"a": 12.706, "b": 3.854, "c": 10.666, "beta": 96.24}, "sites": [["Ca", "2a", 0, 0, 0], ["Co", "4i", 0.291, 0, 0.2663], ["Cl", "4i", 0.1154, 0, 0.2309], ["Cl", "4i", 0.155, 0, 0.6295], ["Cl", "4i", 0.3681, 0, 0.079]]}}, "values": {"formation_energy_eV_per_atom": -1.528, "energy_above_hull_meV_per_atom": 90, "band_gap_eV": 3.42, "gap_is_direct": true, "least_direct_gap_eV": 3.42, "density_g_per_cm3": 2.61, "volume_Å3_per_atom": 26.17, "magnetic_order": "antiferromagnetic", "kind_of_order_is_decided_in_this_method": true, "net_moment_μB_per_formula_unit": 0.0, "dimensions_of_bonding": 2, "is_polar": false, "nearest_neighbours_Å": {"Co–Cl": 2.24, "Ca–Cl": 2.68}, "neighbours": {"Ca": "6 Cl (2 at 2.68 and 4 at 2.73 Å) [CaCl₆ octahedron]", "Co": "4 Cl (1 at 2.24, 2 at 2.30 and 1 at 2.34 Å) [CoCl₄ tetrahedron, angles 106 to 114°]", "Cl1": "1 Co at 2.24 Å and 1 Ca at 2.68 Å", "Cl2": "2 Co at 2.30 Å (114° apart)", "Cl3": "1 Co at 2.34 Å and 2 Ca at 2.73 Å"}, "shortest_distances_of_other_pairs_Å": {"Ca–Ca": 3.86, "Co–Co": 3.86}, "lowest_mixture_of_other_formulas": [{"formula": "CoCl2", "space_group": "R-3m", "share_of_atoms": 0.667, "formation_energy_eV_per_atom": -1.06, "structure_is_from": "the Materials Project"}, {"formula": "CaCl2", "space_group": "Pbca", "share_of_atoms": 0.333, "formation_energy_eV_per_atom": -2.734, "structure_is_by_analogy": true}], "energy_above_that_mixture_meV_per_atom": 90}, "notes_on_the_results": {"notes": ["Through its 6 Cl, Ca shares edges with 2 Ca, and corners with 6 Co. Through its 4 Cl, Co shares corners with 3 Ca and 2 Co (Co–Cl–Co 114°).", "The strongest bonds, judged by their lengths, form layers, and the shortest contact between those is Co–Cl at 3.54 Å.", "The CaCl₂ in the mixture lies 10 meV per atom below a measured form, which is in space group Pnnm (COD 1011280).", "Occupations of the d shells' natural orbitals, out of 1 for each spin, with U = 2.3 eV on Co: Co, majority 1.00 × 5 and minority 0.99 × 2, 0.12, 0.10, 0.09.", "The electrons with a U may settle in several states, and this is the lowest that a search found in this cell."]}, "run_times": {"relaxation_and_ground_state": ["The learned potential PET-OMat, first guess at the structure, which DFT may not use (9 atoms): 16 s on 4 vCPUs (Intel Xeon).", "r²SCAN+U+rVV10 single point, 14 runs: from 10 s (9 atoms, 24 k-points, light settings) to 45 s (18 atoms, 12 k-points, spin-polarised, light settings) on 4 vCPUs (Intel Xeon), summing to 5.3 min.", "r²SCAN+U+rVV10 single point, 10 runs (spin-polarised, light settings): from 7 s (9 atoms, 80 k-points) to 15 s (18 atoms, 40 k-points) on 16 vCPUs (Intel Xeon), summing to 1.9 min.", "r²SCAN+U+rVV10 search for the lowest filling of the orbitals, 2 runs (spin-polarised, light settings): 53 s (18 atoms, 8 k-points) and 2.8 min (9 atoms, 15 k-points) on 4 vCPUs (Intel Xeon).", "r²SCAN+U+rVV10 relaxation, 5 runs (spin-polarised): from 5 s (9 atoms, 40 k-points, 2 steps) to 45 s (18 atoms, 96 k-points, 4 steps) on 16 vCPUs, summing to 2.1 min.", "r²SCAN+U+rVV10 single point with band energies, 3 runs (18 atoms, 96 k-points, spin-polarised): from 41 s (bands at 30 k-points) to 73 s (bands at 116 k-points) on 16 vCPUs (Intel Xeon), summing to 2.7 min.", "Together these used 2.4 vCPU-hours."]}}